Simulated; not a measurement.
{"formula": "Mg3As2", "space_group": "R-3c", "property": "electric field gradients and quadrupole couplings", "method": {"name": "r²SCAN", "program": "dft", "known_error": "In our tests on 74 crystals, 83 quadrupole couplings of various elements lay typically 10% from the measured ones, and within 25% four times in five, though small ones can be far off."}, "notes": ["The gradients are for atoms at rest. Vzz is the tensor's principal value of largest size. A coupling is the size of eQVzz/h, for the isotope's tabulated quadrupole moment Q (Stone, IAEA, INDC(NDS)-0833, 2021).", "The remaining notes are on the crystal's structure and ground state.", "The gap in r²SCAN is typically 20 to 30% too narrow, by our tests."], "caution": "The crystal's structure or ground state is in some doubt; see the notes after the results.", "structure": {"cell": {"a": 6.82, "c": 16.783}, "sites": [["Mg", "18e", 0.277, 0, 0.25], ["As", "12c", 0, 0, 0.1326]], "relaxed_in": "r²SCAN", "starting_structure": "a calculated one from the Open Quantum Materials Database"}, "values": {"sites": {"Mg": {"Vzz_1e21_V_per_m2": 1.62, "asymmetry": 0.12, "isotope": "25Mg", "quadrupole_coupling_size_MHz": 7.81, "highest_NQR_line_MHz": 2.33}, "As": {"Vzz_1e21_V_per_m2": -1.01, "asymmetry": 0.0, "Vzz_axis": "along c", "isotope": "75As", "quadrupole_coupling_size_MHz": 7.62, "highest_NQR_line_MHz": 3.81}}}, "ground_state": {"method": "r²SCAN", "program": "dft", "energy_above_hull_meV_per_atom": 69, "magnetic_order": "none"}, "notes_on_the_results": {"notes": ["By Löwdin's projections, As's p orbital along the axis of Vzz holds 1.70 electrons, and the two across it 1.68 each on average. These counts move charge from anions to cations, so they compare only between sites with like neighbours, and to about 0.03 electron. In our tests an imbalance of under 0.2 electron followed the gradient poorly.", "The remaining notes are on the crystal's structure and ground state.", "The crystal lies 69 meV per atom above another structure of this formula, a measured one (COD 1011347) in space group Ia-3."]}, "run_times": {"this_property": ["r²SCAN single point with electric field gradients (10 atoms, 6×6×6 k-mesh): 17 s on 4 vCPUs (Intel Xeon).", "r²SCAN single point (10 atoms, 6×6×6 k-mesh): 27 s on 4 vCPUs (Intel Xeon).", "Together these used 2.9 vCPU-minutes."]}}